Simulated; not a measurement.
{"formula": "Ce3Th2O9", "space_group": "Cm", "property": "band gap", "method": {"name": "HSE06, without phonons or spin–orbit coupling", "program": "dft", "known_error": "We have no test on such magnets, and in our tests on 44 magnetic insulators of 3d metals HSE06 missed the measured gap by 0.7 eV on average."}, "notes": ["The least direct gap is taken within one spin.", "HSE06's band edges were sought on its k-mesh, at points where the ground state's bands lie at or near their edges, and where its own levels pointed to a narrower gap. So a place that symmetry doesn't fix is usually taken from those bands, and is only rough.", "HSE06 with spin–orbit coupling isn't set up here for magnets.", "Spin–orbit coupling, which is left out, splits a partly filled f shell, and may change this gap markedly.", "Coordinates of k are in the reciprocal axes of the conventional cell.", "The remaining notes are on the crystal's structure and ground state.", "r²SCAN+U can choose the wrong magnetic order, or give one to a crystal that really has none."], "caution": "The crystal's structure or ground state is in some doubt; see the notes after the results.", "structure": {"cell": {"a": 13.145, "b": 3.923, "c": 9.675, "beta": 119.54}, "sites": [["Ce", "2a", 0, 0, 0], ["Ce", "2a", 0.1716, 0, 0.779], ["Ce", "2a", 0.3843, 0, 0.5653], ["Th", "2a", 0.5953, 0, 0.3941], ["Th", "2a", 0.7941, 0, 0.1774], ["O", "2a", 0.0002, 0, 0.2475], ["O", "2a", 0.1925, 0, 0.0347], ["O", "2a", 0.2015, 0, 0.5549], ["O", "2a", 0.3916, 0, 0.3263], ["O", "2a", 0.5792, 0, 0.1153], ["O", "2a", 0.5808, 0, 0.6307], ["O", "2a", 0.7827, 0, 0.4146], ["O", "2a", 0.8029, 0, 0.9275], ["O", "2a", 0.9717, 0, 0.7439]], "relaxed_in": "r²SCAN+U (U = 1 eV on Ce)", "starting_structure": "a calculated one from the Alexandria database"}, "values": {"band_gap_eV": 0.2, "gap_type": "indirect", "valence_top_at": "near k = (0, 0.32, 0)", "conduction_bottom_at": "zone-boundary point k = (1, 0, 0)", "least_direct_gap_eV": 0.26, "least_direct_gap_at": "near k = (0, 0.25, 0)", "band_gap_with_spin_orbit_eV": null, "sizes_of_the_largest_moments_within_atomic_spheres_μB": {"Ce": 0.81}}, "ground_state": {"method": "r²SCAN+U", "program": "dft", "energy_above_hull_meV_per_atom": 19, "band_gap_eV": 0.0, "band_gap_with_spin_orbit_eV": 0.0, "magnetic_order": "ferromagnetic", "kind_of_order_is_decided_in_this_method": false}, "notes_on_the_results": {"notes": ["Both edges belong to the majority spin.", "The remaining notes are on the crystal's structure and ground state.", "One compound that might be among its lowest competing phases, Ce₁₆O₂₇ (from the Materials Project, space group P1, with 86 atoms in its primitive cell), went uncalculated, so the energy above the hull may be too low.", "Learned potentials relaxed some other structures of this formula and put them higher, and DFT didn't calculate them, so one may still be lower.", "The magnetic order is undecided, since the lowest states are too close to rank with confidence.", "The crystal comes out as a metal with its U, which suits insulators: a U favours moments, and an order of charges or orbitals that would open a gap can be missed."]}, "run_times": {"this_property": ["HSE06 single point with band energies, 3 runs (14 atoms, 81 k-points, spin-polarised): from 40 min to 60 min (both of those: bands at 9 k-points) on 16 vCPUs (Intel Xeon), summing to 2.6 h.", "PBEsol+U single point, 2 runs (14 atoms, 16 k-points, spin-polarised): 82 s to 2.5 min each on 4 vCPUs (Intel Xeon).", "PBEsol+U search for the lowest filling of the orbitals (14 atoms, 16 k-points, spin-polarised, light settings): 3.7 min on 4 vCPUs (Intel Xeon).", "Together these used 42 vCPU-hours."]}}